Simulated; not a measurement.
{"formula": "Y3Al5O12", "space_group": "Ia-3d", "property": "a dopant's or impurity's charge states, levels and formation energy", "of": {"defect": "Fe on Y's site"}, "series": ["Guests on Y's site in Y3Al5O12 (Ia-3d)", "Fe on Y's site in different crystals"], "results": {"r²SCAN": {"method": {"name": "r²SCAN supercell at one k-point, searched from several starting structures in PBEsol, corrected for its size, and set against HSE06's band edges, with the energies of the states that are stable or nearly so from a larger supercell of 160 atoms", "program": "VASP 6.6.1 for the supercells and the alignment of the band edges, and our DFT code for the host's permittivities, gap in HSE06 and competing phases, with our own scripts for the search, the relaxations and the size correction", "known_error": "As it's run here, against 45 measured levels of 3d metals on a site (19 in Si or Ge), this method was 0.21 eV off on average, or 17% of the gap (101% at worst), and mostly too high, where guessing mid-gap is 24% off. Any that it didn't find in the gap (8) count as at its edge. That missed our pass mark, since it often mistook the change from one guest to another. As it's run here, 30 levels of 3d metals were 0.19 eV from measured ones on average, or 22% of their mean depth, and mostly too high. Any that it didn't find in the gap (1) count as at its edge. The tests of the method as it's run here weren't blind: the calculation, and our rules for which values count, were refined after results on those cases had been seen, though nothing was fitted to them. With earlier builds and no larger supercell, a blind test passed our mark on 28 levels of Ti to Cu, nearly all in tetrahedral semiconductors, whose depths were 0.18 eV from measured ones on average (21% of the mean depth), though both in gaps of over 3.5 eV were 0.8 eV too high. Formation energies were checked only for 8 interstitial 3d metals in Si, and were 0.43 eV (16%) from measured ones on average, and mostly too low.", "formation_energies": "They are VASP's, all lowered by 0.12 eV, which is our DFT code's difference from it on single points at a charge of 0, each with its own elements. That is because VASP's PAW files here are lighter."}, "values": {"host_band_gap_in_HSE06_eV": 6.25, "stable_charges": [1, 0, -1, -2], "transition_levels": [{"charges": "+1/0", "above_valence_band_eV": 0.96, "below_conduction_band_eV": 5.29}, {"charges": "0/-1", "above_valence_band_eV": 3.45, "below_conduction_band_eV": 2.8}, {"charges": "-1/-2", "above_valence_band_eV": 5.96, "below_conduction_band_eV": 0.29}], "formation_energy_with_fermi_level_at_valence_band_top_eV": {"+1": 0.41, "0": 1.37, "-1": 4.82, "-2": 10.78}, "formation_energy_with_fermi_level_in_mid_gap_eV": 1.37, "growth_for_these_energies": {"favours_the_defect": "most", "chemical_potentials_from_elements_at_0_K_eV": {"Fe": -2.59, "Y": -8.43}, "in_equilibrium_with": ["solid Fe₂O₃ from the Materials Project", "solid Al₂O₃ from the Materials Project"]}, "unpaired_electrons": {"+1": 4, "0": 5, "-1": 4, "-2": 3}, "capture_of_a_carrier": {"charge_before": -1, "captures": "hole", "zero_phonon_line_eV": 3.45, "relaxation_energy_eV": 0.94, "mean_phonon_energy_meV": 64, "huang_rhys_factor": 14.7, "classical_barrier_to_nonradiative_capture_eV": 1.66, "emission_peak_if_radiative_eV": 2.51, "emission_width_at_300_K_eV": 0.63}, "further_charges_may_be_stable": true}, "bader_charges": {"method": "Bader's partition of r²SCAN's density in our DFT code, on VASP's structures and spins, in units of e. They are usually much smaller than formal charges.", "by_the_cell's_charge": {"+1": {"guest": 1.9, "atom_that_it_replaces": 2.25, "nearest_neighbours": [{"element": "O", "count": 6, "mean_charge": -1.47, "in_the_perfect_crystal": -1.64}]}, "0": {"guest": 1.85, "atom_that_it_replaces": 2.25, "nearest_neighbours": [{"element": "O", "count": 6, "mean_charge": -1.58, "in_the_perfect_crystal": -1.64}]}, "−1": {"guest": 1.44, "atom_that_it_replaces": 2.25, "nearest_neighbours": [{"element": "O", "count": 6, "mean_charge": -1.63, "in_the_perfect_crystal": -1.64}]}, "−2": {"guest": 0.93, "atom_that_it_replaces": 2.25, "nearest_neighbours": [{"element": "O", "count": 5, "mean_charge": -1.65, "in_the_perfect_crystal": -1.64}]}}}, "second_code": {"method": "Our DFT code repeated the stable states in r²SCAN as single points on VASP's structures and spins, with its own PAW files and its own energies of the elements. It then searched each for a lower electronic state, with the spin free and the atoms held. The structures, the band edges, any change in a larger supercell and any hydrogen-like estimate are taken from the first calculation, so those aren't checked.", "levels_above_valence_band": {"(+1/0)": {"VASP_eV": 0.96, "dft_eV": 1.02, "difference_as_percent_of_the_gap": 0.9}, "(0/−1)": {"VASP_eV": 3.45, "dft_eV": 3.51, "difference_as_percent_of_the_gap": 1.0}, "(−1/−2)": {"VASP_eV": 5.96, "dft_eV": 5.98, "difference_as_percent_of_the_gap": 0.3}}, "formation_energy_from_the_elements_in_mid_gap": {"VASP_eV": 7.33, "dft_eV": 7.21, "difference_as_percent": -1.6}, "search_by_charge": {"+1": "It found no state more than 0.05 eV lower.", "0": "It found no state more than 0.05 eV lower.", "−1": "It found no state more than 0.05 eV lower.", "−2": "It found no state more than 0.05 eV lower."}}}, "HSE06": {"method": {"name": "HSE06 supercell at one k-point, with the atoms relaxed from where r²SCAN left them after a search in PBEsol, and also from where the other hybrid did, and corrected for its size, with r²SCAN's changes of energy in a larger supercell of 160 atoms", "program": "Our DFT code, after the semilocal runs in VASP 6.6.1, with our own scripts for the search, the relaxations and the size correction", "known_error": "As it's run here, against 45 measured levels of 3d metals on a site (19 in Si or Ge), this method was 0.18 eV off on average, or 16% of the gap (101% at worst), where guessing mid-gap is 24% off. Any that it didn't find in the gap (7) count as at its edge. That missed our pass mark, since it often mistook the change from one guest to another. As it's run here, 30 levels of 3d metals were 0.18 eV from measured ones on average, or 21% of their mean depth. Any that it didn't find in the gap (5) count as at its edge. The tests of the method as it's run here weren't blind: the calculation, and our rules for which values count, were refined after results on those cases had been seen, though nothing was fitted to them."}, "values": {"host_band_gap_eV": 6.28, "stable_charges": [2, 1, 0, -1, -2], "transition_levels": [{"charges": "+2/+1", "above_valence_band_eV": 0.36, "below_conduction_band_eV": 5.93}, {"charges": "+1/0", "above_valence_band_eV": 0.61, "below_conduction_band_eV": 5.68}, {"charges": "0/-1", "above_valence_band_eV": 3.09, "below_conduction_band_eV": 3.2}, {"charges": "-1/-2", "above_valence_band_eV": 6.27, "below_conduction_band_eV": 0.01}], "capture_of_a_carrier": {"charge_before": 0, "captures": "electron", "zero_phonon_line_eV": 3.2, "relaxation_energy_eV": 1.1, "mean_phonon_energy_meV": 71, "huang_rhys_factor": 15.5, "classical_barrier_to_nonradiative_capture_eV": 0.99, "emission_peak_if_radiative_eV": 2.09, "emission_width_at_300_K_eV": 0.7}}}, "DD-RSH-CAM": {"method": {"name": "DD-RSH-CAM supercell at one k-point, with the atoms relaxed from where r²SCAN left them after a search in PBEsol, and also from where the other hybrid did, and corrected for its size, with r²SCAN's changes of energy in a larger supercell of 160 atoms", "program": "Our DFT code, after the semilocal runs in VASP 6.6.1, with our own scripts for the search, the relaxations and the size correction", "known_error": "As it's run here, against 42 measured levels of 3d metals on a site (19 in Si or Ge), this method was 0.23 eV off on average, or 19% of the gap (89% at worst), where guessing mid-gap is 24% off. Any that it didn't find in the gap (7) count as at its edge. That missed our pass mark, since it often mistook the change from one guest to another. It gave no value for 3 more. As it's run here, 27 levels of 3d metals were 0.44 eV from measured ones on average, or 51% of their mean depth. We count that as a miss. Any that it didn't find in the gap (7) count as at its edge. It gave no value for 3 more, which may be the harder ones. The tests of the method as it's run here weren't blind: the calculation, and our rules for which values count, were refined after results on those cases had been seen, though nothing was fitted to them."}, "values": {"host_band_gap_eV": 8.08, "stable_charges": [3, 2, 1, 0, -1], "further_charges_may_be_stable": true, "transition_levels": [{"charges": "+3/+2", "above_valence_band_eV": 0.66, "below_conduction_band_eV": 7.42}, {"charges": "+2/+1", "above_valence_band_eV": 1.7, "below_conduction_band_eV": 6.37}, {"charges": "+1/0", "above_valence_band_eV": 2.02, "below_conduction_band_eV": 6.06}, {"charges": "0/-1", "above_valence_band_eV": 4.52, "below_conduction_band_eV": 3.56}], "capture_of_a_carrier": {"charge_before": -1, "captures": "hole", "zero_phonon_line_eV": 4.52, "relaxation_energy_eV": 1.37, "mean_phonon_energy_meV": 63, "huang_rhys_factor": 21.6, "classical_barrier_to_nonradiative_capture_eV": 1.83, "emission_peak_if_radiative_eV": 3.16, "emission_width_at_300_K_eV": 0.76}}}}, "formation_energy_from_the_elements_in_mid_gap": {"about": "The guest comes from its element at 0 K, and any atom that it replaces returns to its own, so no compound limits their chemical potentials. The Fermi level is in the middle of HSE06's gap, and each method has its own lowest charge there. The elements have r²SCAN's structures and magnetic orders in each method, but for weak moments and moves worth under 0.05 eV, and any change that r²SCAN found in a larger supercell is added in each. Unless it's noted otherwise, the r²SCAN and rev-vdW-DF2 values are VASP's, shifted by our DFT code's difference from it on single points in r²SCAN. The HSE06 value comes from the same code and supercells as its levels, with no dispersion forces. The rev-vdW-DF2 value comes from single points in VASP on r²SCAN's structures and spins, at each charge within 0.5 eV of the lowest in r²SCAN. HSE06's and rev-vdW-DF2's formation energies haven't been checked against measurements. The charge in mid-gap is 0 in r²SCAN, −1 in HSE06, 0 in rev-vdW-DF2. HSE06's value rests on elemental Fe and Y, and a hybrid is poorly suited to a magnetic metal.", "r²SCAN": {"program": "VASP, shifted towards our DFT code", "charge": 0, "energy_eV": 7.21}, "HSE06": {"program": "our DFT code", "charge": -1, "energy_eV": 6.52, "by_charge_with_fermi_level_at_valence_band_top_eV": {"+2": 5.61, "+1": 5.96, "0": 6.57, "−1": 9.66, "−2": 15.93}}, "rev-vdW-DF2": {"program": "VASP, shifted towards our DFT code", "charge": 0, "energy_eV": 7.54}, "agreement": {"on_the_sign": "they agree", "spread_eV": 1.02, "spread_as_percent_of_the_mean_size": 14}}, "explaining_quantities": {"about": "These are for the first supercell, and the charges that came out stable, except those whose energy is only an estimate. Each functional relaxes from the last one's structure, and stops once it's predicted to gain under 8 meV more (16 in r²SCAN, after its first step), so distances may be a few hundredths of an Å off its own minimum, or still the last one's. One k-point can split bonds that should be equal, by as much as 6% for a soft centre in a narrow gap, and so a splitting of that size doesn't show a real distortion. A guest's move off its site may be false too. Orbitals are Kohn–Sham ones at the supercell's one k-point, which misses the band edges, and count from that functional's own valence-band top with no correction for the cell's charge, so they aren't transition levels. The nearest atoms needn't all be bonded.", "host_band_edges_on_r²SCAN's_structure_with_the_mean_potentials_aligned": {"r²SCAN": {"valence_band_top_eV": 0.0, "conduction_band_bottom_eV": 5.12}, "HSE06": {"valence_band_top_eV": -0.83, "conduction_band_bottom_eV": 5.42}}, "host_static_permittivity_in_r²SCAN_principal_values": [11.2, 11.2, 11.2], "r²SCAN": {"moments_and_shares": "within VASP's atomic spheres", "nearest_atoms_of_the_replaced_atom_Å": {"O": [2.31, 2.31, 2.31, 2.31, 2.44, 2.44, 2.44, 2.44]}, "by_charge": {"+1": {"nearest_atoms_Å": {"O": [1.96, 1.96, 2.08, 2.08, 2.21, 2.21], "Al": [2.95, 2.95]}, "guest_off_its_site_Å": 0.45, "largest_move_of_a_host_atom_Å": 0.31, "the_cell's_moment_μB": 4, "moment_on_the_guest_μB": 3.67, "highest_filled_orbital": {"eV": 0.14, "percent_on_the_guest": 0}, "lowest_empty_orbital": {"eV": 0.35, "percent_on_the_guest": 31}}, "0": {"nearest_atoms_Å": {"O": [2.11, 2.11, 2.12, 2.13, 2.2, 2.25, 2.88, 2.9]}, "guest_off_its_site_Å": 0.39, "largest_move_of_a_host_atom_Å": 0.21, "the_cell's_moment_μB": 5, "moment_on_the_guest_μB": 4.12, "highest_filled_orbital": {"eV": 0.23, "percent_on_the_guest": 22}, "lowest_empty_orbital": {"eV": 2.21, "percent_on_the_guest": 93}}, "-1": {"no_atom_moved_in_this_functional": true, "nearest_atoms_Å": {"O": [2.19, 2.22, 2.28, 2.29, 2.33, 2.39, 2.7, 2.8]}, "guest_off_its_site_Å": 0.24, "largest_move_of_a_host_atom_Å": 0.13, "the_cell's_moment_μB": 4, "moment_on_the_guest_μB": 3.67, "highest_filled_orbital": {"eV": 3.07, "percent_on_the_guest": 95}, "lowest_empty_orbital": {"eV": 4.16, "percent_on_the_guest": 94}}, "-2": {"nearest_atoms_Å": {"O": [2.17, 2.17, 2.28, 2.32, 2.62, 2.67, 2.86, 2.9]}, "guest_off_its_site_Å": 0.46, "largest_move_of_a_host_atom_Å": 0.15, "the_cell's_moment_μB": 3, "moment_on_the_guest_μB": 3.06, "highest_filled_orbital": {"eV": 4.96, "percent_on_the_guest": 94}, "lowest_empty_orbital": {"eV": 5.42, "percent_on_the_guest": 0}}}}, "HSE06": {"moments_and_shares": "Hirshfeld's and Voronoi's, in our DFT code", "nearest_atoms_of_the_replaced_atom_Å": {"O": [2.3, 2.3, 2.31, 2.31, 2.44, 2.44, 2.44, 2.44]}, "by_charge": {"+2": {"nearest_atoms_Å": {"O": [2.0, 2.03, 2.04, 2.09, 2.88, 3.02], "Al": [2.83]}, "guest_off_its_site_Å": 0.63, "largest_move_of_a_host_atom_Å": 0.43, "the_cell's_moment_μB": 5, "moment_on_the_guest_μB": 4.23, "highest_filled_orbital": {"eV": -0.06, "percent_on_the_guest": 13}, "lowest_empty_orbital": {"eV": 1.86, "percent_on_the_guest": 1}}, "+1": {"nearest_atoms_Å": {"O": [1.96, 2.03, 2.06, 2.07, 2.07, 2.86, 3.04], "Al": [2.82]}, "guest_off_its_site_Å": 0.61, "largest_move_of_a_host_atom_Å": 0.33, "the_cell's_moment_μB": 4, "moment_on_the_guest_μB": 4.23, "highest_filled_orbital": {"eV": 0.09, "percent_on_the_guest": 0}, "lowest_empty_orbital": {"eV": 1.74, "percent_on_the_guest": 1}}, "0": {"nearest_atoms_Å": {"O": [2.1, 2.1, 2.11, 2.11, 2.2, 2.24, 2.91, 2.92]}, "guest_off_its_site_Å": 0.4, "largest_move_of_a_host_atom_Å": 0.22, "the_cell's_moment_μB": 5, "moment_on_the_guest_μB": 4.25, "highest_filled_orbital": {"eV": 0.18, "percent_on_the_guest": 0}, "lowest_empty_orbital": {"eV": 3.96, "percent_on_the_guest": 88}}, "-1": {"nearest_atoms_Å": {"O": [2.19, 2.22, 2.27, 2.29, 2.34, 2.38, 2.7, 2.78]}, "guest_off_its_site_Å": 0.23, "largest_move_of_a_host_atom_Å": 0.12, "the_cell's_moment_μB": 4, "moment_on_the_guest_μB": 3.7, "highest_filled_orbital": {"eV": 2.24, "percent_on_the_guest": 89}, "lowest_empty_orbital": {"eV": 6.44, "percent_on_the_guest": 79}}, "-2": {"nearest_atoms_Å": {"O": [2.17, 2.17, 2.3, 2.33, 2.63, 2.66, 2.87, 2.9]}, "guest_off_its_site_Å": 0.46, "largest_move_of_a_host_atom_Å": 0.15, "the_cell's_moment_μB": 3, "moment_on_the_guest_μB": 3.04, "highest_filled_orbital": {"eV": 4.83, "percent_on_the_guest": 70}, "lowest_empty_orbital": {"eV": 6.6, "percent_on_the_guest": 0}}}}, "DD-RSH-CAM": {"moments_and_shares": "Hirshfeld's and Voronoi's, in our DFT code", "nearest_atoms_of_the_replaced_atom_Å": {"O": [2.3, 2.3, 2.3, 2.3, 2.46, 2.46, 2.46, 2.46]}, "by_charge": {"+3": {"nearest_atoms_Å": {"O": [1.9, 1.96, 1.98, 2.56, 2.9], "Al": [2.99, 3.06]}, "guest_off_its_site_Å": 0.71, "largest_move_of_a_host_atom_Å": 0.38, "the_cell's_moment_μB": 4, "moment_on_the_guest_μB": 4.42, "highest_filled_orbital": {"eV": -0.2, "percent_on_the_guest": 0}, "lowest_empty_orbital": {"eV": 4.09, "percent_on_the_guest": 3}}, "+2": {"nearest_atoms_Å": {"O": [2.0, 2.02, 2.02, 2.09, 2.92], "Al": [2.82, 3.01]}, "guest_off_its_site_Å": 0.67, "largest_move_of_a_host_atom_Å": 0.45, "the_cell's_moment_μB": 5, "moment_on_the_guest_μB": 4.45, "highest_filled_orbital": {"eV": -0.14, "percent_on_the_guest": 0}, "lowest_empty_orbital": {"eV": 4.47, "percent_on_the_guest": 1}}, "+1": {"nearest_atoms_Å": {"O": [2.03, 2.03, 2.05, 2.05, 2.9], "Al": [2.81, 3.04]}, "guest_off_its_site_Å": 0.66, "largest_move_of_a_host_atom_Å": 0.35, "the_cell's_moment_μB": 4, "moment_on_the_guest_μB": 4.45, "highest_filled_orbital": {"eV": 0.1, "percent_on_the_guest": 0}, "lowest_empty_orbital": {"eV": 4.51, "percent_on_the_guest": 2}}, "0": {"nearest_atoms_Å": {"O": [2.08, 2.08, 2.08, 2.08, 2.21, 2.24], "Al": [2.93, 2.95]}, "guest_off_its_site_Å": 0.47, "largest_move_of_a_host_atom_Å": 0.23, "the_cell's_moment_μB": 5, "moment_on_the_guest_μB": 4.48, "highest_filled_orbital": {"eV": 0.18, "percent_on_the_guest": 0}, "lowest_empty_orbital": {"eV": 7.11, "percent_on_the_guest": 84}}, "-1": {"nearest_atoms_Å": {"O": [2.19, 2.23, 2.27, 2.31, 2.36, 2.37, 2.73, 2.8]}, "guest_off_its_site_Å": 0.23, "largest_move_of_a_host_atom_Å": 0.13, "the_cell's_moment_μB": 4, "moment_on_the_guest_μB": 3.78, "highest_filled_orbital": {"eV": 1.6, "percent_on_the_guest": 88}, "lowest_empty_orbital": {"eV": 8.4, "percent_on_the_guest": 0}}}}}, "structure": {"host": {"relaxed_in": "r²SCAN", "relaxed_by": "our DFT code", "cell": {"a": 12.01}, "sites": [["Y", "24c", 0.125, 0, 0.25], ["Al", "16a", 0, 0, 0], ["Al", "24d", 0.375, 0, 0.25], ["O", "96h", 0.0307, 0.0504, 0.649]], "starting_structure": "a measured one from the Crystallography Open Database"}, "defect_in_r²SCAN": {"supercell_vectors_Å": [[6.005, 6.005, -6.005], [6.005, 6.005, 6.005], [6.005, -6.005, -6.005]], "the_16_nearest_atoms_from_the_guest_by_charge_Å": {"+1": [["O", -1.61, 0.78, -0.8], ["O", 1.61, -0.8, 0.78], ["O", 0.29, -0.13, -2.05], ["O", -0.29, -2.06, -0.13], ["O", -1.63, -0.3, 1.45], ["O", 1.64, 1.45, -0.3], ["Al", -2.91, 0.29, 0.36], ["Al", 2.91, 0.36, 0.29], ["O", -0.31, 2.87, 0.69], ["O", 0.31, 0.7, 2.87], ["Al", 1.48, -2.72, 0.28], ["Al", -1.48, 0.29, -2.72], ["Al", -1.54, -2.7, -1.22], ["Al", 1.54, -1.22, -2.7], ["O", -2.12, -1.47, -2.34], ["O", 2.12, -2.34, -1.47]], "0": [["O", 0.27, 0.16, 2.08], ["O", -1.73, -0.81, 0.9], ["O", -0.29, 2.1, 0.14], ["O", 1.72, 0.93, -0.84], ["O", 1.67, -1.4, 0.32], ["O", -1.71, 0.34, -1.43], ["O", -0.31, -2.78, -0.66], ["O", 0.29, -0.64, -2.81], ["Al", 2.91, -0.27, -0.29], ["Al", -2.93, -0.26, -0.3], ["Al", -1.51, -0.25, 2.73], ["Al", 1.49, 2.74, -0.28], ["Al", 1.51, 1.26, 2.73], ["Al", -1.53, 2.74, 1.24], ["O", 2.11, 2.39, 1.51], ["O", -2.13, 1.53, 2.37]], "-1": [["O", -1.82, -0.69, 1.0], ["O", 1.76, -1.29, 0.39], ["O", 0.26, 0.3, 2.24], ["O", 1.82, 1.12, -0.83], ["O", -0.29, 2.31, 0.2], ["O", -1.84, 0.52, -1.43], ["O", -0.31, -2.62, -0.6], ["O", 0.27, -0.49, -2.74], ["Al", 2.92, -0.1, -0.22], ["Al", -2.94, -0.1, -0.23], ["Al", -1.51, -0.1, 2.78], ["Al", 1.47, 2.87, -0.21], ["Al", 1.45, -3.08, -0.23], ["Al", 1.49, 1.41, 2.8], ["Y", 1.46, -1.59, 2.76], ["Al", -1.49, -0.12, -3.19]], "-2": [["O", 1.92, 0.97, -0.28], ["O", -1.94, 0.31, -0.92], ["O", 0.23, -0.72, -2.15], ["O", -0.27, 2.18, 0.75], ["O", 1.87, -1.55, 0.98], ["O", -1.91, -0.95, 1.6], ["O", -0.3, -2.85, -0.05], ["O", 0.26, 0.09, 2.89], ["Al", 2.93, -0.32, 0.35], ["Al", -2.96, -0.32, 0.36], ["Al", -1.52, -0.32, -2.66], ["Al", 1.49, 2.69, 0.35], ["Y", 1.43, 1.18, -2.57], ["Y", -1.46, 2.61, -1.15], ["O", -0.92, 1.47, -3.08], ["O", 0.89, 3.12, -1.44]]}}}, "notes": {"on all the methods": ["Charges from +3 to −3 were calculated, in a supercell of 80 atoms whose images lie 10.4 Å apart. There, at one mean-value k-point, away from Γ, VASP relaxed 89 defect structures with PBEsol, and then, with r²SCAN, the best at each charge that the defect held. A relaxation stops, often at its first step in the second functional, once it is predicted to gain under 4 meV more in the first or 8 meV in the second (16 after its first step), and that gain is counted. One that runs out of steps may have up to 50 meV left. The size correction (after Kumagai and Oba) uses a static permittivity of 11.2. Of the structures in PBEsol, 32 began from random distortions, at charges of +3, +2, +1, 0, −1 and −2. Where PBEsol left other forms near the best there, the lowest few were relaxed in r²SCAN too. Last, four in PBEsol began from the best structure of a nearby charge. That stage, with its finds carried to nearby charges, lowered the first supercell's own state by 0.27 eV at −2. Since the first supercell's size can decide between close structures, one more of them, at a charge of −1, was relaxed in r²SCAN in a larger one too. No clearly lower state came of that.", "Only the nearest neighbours are listed, so longer bonds may be left out.", "Every value leaves out spin–orbit coupling, which in r²SCAN hardly changes the host's gap.", "The host was relaxed with its symmetry kept. On a coarser k-mesh that both codes took, VASP's gap with the supercell's PAW files differs from our DFT code's in HSE06 by +0.012 eV (+0.2%).", "DD-RSH-CAM's share of exact exchange comes from the electronic permittivity in r²SCAN, and wasn't made self-consistent. Fitted to the screening in the random-phase approximation on r²SCAN's bands, its inverse range is 1.45 Å⁻¹.", "The search can still miss a lower structure. In 91 settled defects of a random sample, twelve further random starting structures at each charge that they held lowered the least energy at some Fermi level by over 0.1 eV in 11, in r²SCAN's first supercell. The median of those falls was 0.4 eV (17% of the gap), and the largest 1.9 eV. Counting unstable charges too, 27 of 424 states fell by over 0.1 eV. This record's values include no such further random structures.", "At a charge of −2, the stage with random starts replaced the search's earlier state, for a gain of under 0.5 eV. That earlier state didn't go on to any larger supercell or hybrid, where it could be the lower. ", "To scale any error here, 0.1 eV is 1.6% of this crystal's gap in HSE06. The tests and other runs of ours that the methods' notes cite mostly used earlier builds of the programs."], "on r²SCAN": ["At a charge of −3, HSE06's search found another spin lower, by up to 0.70 eV. That may not have been run or counted in r²SCAN, so its energy there may be too high, and a level wrong or missing.", "Aligned by the mean electrostatic potential, HSE06's valence-band top lies 0.83 eV below r²SCAN's, and its conduction-band bottom 0.31 eV above r²SCAN's, whose gap is 5.12 eV with the supercell's settings. Unless it is said below, a deep level stays put while those edges move, so its depth changes by that edge's shift.", "With r²SCAN, VASP also relaxed the states that are stable or nearly so in a larger supercell, of 160 atoms whose images lie 12.0 Å apart, and corrected them likewise. That changed their energies by −0.04 eV at +1, −0.01 eV at 0, −0.01 eV at −1 and −0.02 eV at −2. The results include those changes, while the structures and the relaxation that follows a capture are the first cell's. Any other charge takes the change of the nearest one that was repeated. Counting from the valence-band top, the first cell alone gave (+1/0) at 0.92 eV; (0/−1) at 3.45 eV; (−1/−2) at 5.97 eV.", "At a charge of −1, with four unpaired electrons and 94% of the atoms' spin on one Fe, it has 6 O at 2.19 to 2.39 Å, where Y had 8 O at 2.31 to 2.44 Å (of which 2 O are now 2.70 to 2.80 Å away). At a charge of −2, with three unpaired electrons and 92% of the atoms' spin on one Fe, it has 5 O at 2.17 to 2.62 Å, where Y had 8 O at 2.31 to 2.44 Å (of which 3 O are now 2.67 to 2.90 Å away), and lies 0.5 Å off the site. At a charge of 0, with five unpaired electrons and 85% of the atoms' spin on one Fe, it has 6 O at 2.11 to 2.25 Å, where Y had 8 O at 2.31 to 2.44 Å (of which 2 O are now 2.89 Å away), and lies 0.4 Å off the site. At a charge of +1, with four unpaired electrons and 89% of the atoms' spin on one Fe, it has 6 O at 1.96 to 2.21 Å, where Y had 8 O at 2.31 to 2.44 Å (of which 2 O are now 2.97 Å away), and lies 0.5 Å off the site.", "At a charge of −1 the defect can capture a hole from the valence-band top, which frees 3.45 eV. The atoms then move, by 1.9 amu^½ Å in mass-weighted distance, and give 0.94 eV to phonons, so the emission peaks at 2.51 eV. Of that relaxation, 0.42 eV is the correction for the cell's size, mostly for the ions' polarisation beyond it. The motion and its forces are only those within the cell. By the forces that set off that motion, the phonons' mean energy is 64 meV, and so the Huang–Rhys factor is 15. That makes the band 0.58 eV wide at half its height in the cold, and 0.63 eV at 300 K. The two states' parabolas cross 1.7 eV up, which is the classical barrier to capture without light. Any error in HSE06's gap passes into these energies. Stiff modes rule the phonons' mean energy, so the Huang–Rhys factor is a lower bound. This isn't the light of a transition within Fe's own d or f shells, which wasn't calculated. The hole is taken from its band's edge, though by this method it first traps itself in this crystal, by 0.66 eV, which would lower the zero-phonon line by as much. In our tests of an earlier version of this method in GaN, emission peaks were 0.15 to 0.9 eV too low, or 4 to 26% of its gap.", "Where Fe has a partly filled d or f shell, its levels are less sure, since r²SCAN misplaces such a shell. That near the conduction-band bottom, and at so high a charge, (−1/−2) may not lie in the gap at all, given the error of the correction for the cell's size.", "These numbers aren't settled, and are only for information. With the Fermi level at the valence-band top, the formation energy came out at 0.81 eV at a charge of +3 and 0.73 eV at +2.", "No formation energy is given at a charge of −3, where the spin that lay lowest in PBEsol had some of its charge in a band, so that the one that was kept may be an excited state.", "O₂ is taken as no richer than at 1000 K and 1 bar, and all else is at 0 K. With the Fermi level less than 1.43 eV below the conduction-band bottom its energy is below zero, so it would form until it had pushed the Fermi level back.", "The level (−1/−2) lies inside r²SCAN's own conduction band, and would leave the gap if it moved with that edge to HSE06's. By this method, the last electron at a charge of −2 is bound hardly more deeply, if at all, than one that traps itself in the perfect crystal, which gains perhaps 0.25 eV with its self-interaction avoided. So it may belong or pass to the host, and that charge may not be stable. HSE06 often makes so wide a gap too narrow, by a few tenths of an eV or, in the widest, by over 2 eV, so levels may lie further from one edge or both than is given, and one just inside the true gap may be missed. The edges' error also passes into the formation energies of charged states, and of those with a shallow or localised carrier.", "The chemical potentials rest on energies at 0 K in r²SCAN, by our DFT code, of the elements, the host and any competing phases, each relaxed within its symmetry and searched for lower magnetic states in small cells. Those phases were picked from lists of known and predicted crystals by earlier calculations and learned potentials' estimates, so one may have been missed. Unmeasured cells that seem to be only the host with a little of the guest weren't counted.", "The formation energy depends only on the difference between the two chemical potentials, and other pairs may give the same."], "on HSE06": ["Our DFT code then relaxed the perfect cell and twelve of the defect's structures in HSE06, on the same lattice. The perfect cell's atoms moved by up to 0.01 Å, which gained 0.02 eV, and the defect's structures were given the same moves beforehand. The valence-band top and the gap of 6.28 eV are HSE06's by our DFT code for the crystal's own cell, whose atoms were relaxed likewise, but on a k-mesh and with its symmetry kept. That widened the gap by 0.03 eV.", "At each structure's end our DFT code searched for a lower electronic state, with the net spin free. The atoms were held in that search, so it can miss a state that is lower only once they have moved. At a charge of −3 the state that counts is that search's, with two unpaired electrons, and lies 0.70 eV below the state with no net spin from which the search began, which is part of its gain on relaxing.", "At a charge of +3 the defect was also relaxed from the structure and spin that it has in DD-RSH-CAM, which gave no clearly lower state that it holds tightly. At a charge of +2 the defect was also relaxed from the structure and spin that it has in DD-RSH-CAM, which gave no clearly lower state that it holds tightly. At a charge of +1 the defect was also relaxed from the structure and spin that it has in DD-RSH-CAM, which gave the state that counts, whose gain on relaxing is from there.", "With r²SCAN, VASP also relaxed the states that are stable or nearly so in a larger supercell, of 160 atoms whose images lie 12.0 Å apart, and corrected them likewise. That changed their energies by −0.04 eV at +1, −0.01 eV at 0, −0.01 eV at −1 and −0.02 eV at −2. HSE06 wasn't run in that cell, and its energies at those charges are given the same changes. Any other charge takes the change of the nearest one that was repeated.", "As the Fermi level rises through the gap, the defect's charge goes from +2 to +1, then 0, then −1, then −2. (+2/+1) lies 0.36 eV above the valence-band top and 5.93 eV below the conduction-band bottom. (+1/0) lies 0.61 eV above the valence-band top and 5.68 eV below the conduction-band bottom. (0/−1) lies 3.09 eV above the valence-band top and 3.20 eV below the conduction-band bottom. (−1/−2) lies 6.27 eV above the valence-band top and 0.01 eV below the conduction-band bottom.", "Counting from the valence-band top, the study from r²SCAN's energies, in HSE06's gap of 6.25 eV on r²SCAN's structure, has (+1/0) at 0.96 eV; (0/−1) at 3.45 eV; (−1/−2) at 5.96 eV.", "At a charge of −1, with four unpaired electrons and 93% of the atoms' spin on one Fe, it has 6 O at 2.19 to 2.38 Å, where Y had 8 O at 2.30 to 2.44 Å (of which 2 O are now 2.70 to 2.78 Å away). At a charge of 0, with five unpaired electrons and 85% of the atoms' spin on one Fe, it has 6 O at 2.10 to 2.24 Å, where Y had 8 O at 2.30 to 2.44 Å (of which 2 O are now 2.92 Å away), and lies 0.4 Å off the site. At a charge of −2, with three unpaired electrons and 91% of the atoms' spin on one Fe, it has 5 O at 2.17 to 2.63 Å, where Y had 8 O at 2.30 to 2.44 Å (of which 3 O are now 2.66 to 2.90 Å away), and lies 0.5 Å off the site. At a charge of +1, with four unpaired electrons and 73% of the atoms' spin on one Fe, it has 5 O at 1.96 to 2.07 Å, where Y had 8 O at 2.30 to 2.44 Å (of which 3 O are now 2.86 to 3.06 Å away), and lies 0.6 Å off the site.", "The defect's own relaxation in HSE06 gained 0.99 eV at +3, 0.56 eV at +2, 0.03 eV at +1, 0.01 eV at 0, 0.01 eV at −1, 0.01 eV at −2 and 0.71 eV at −3.", "At a charge of 0 the defect can capture an electron from the conduction-band bottom, which frees 3.20 eV. The atoms then move, by 2.1 amu^½ Å in mass-weighted distance, and give 1.10 eV to phonons, so the emission peaks at 2.09 eV. Of that relaxation, 0.43 eV is the correction for the cell's size, mostly for the ions' polarisation beyond it. The motion and its forces are only those within the cell. By the forces that set off that motion, the phonons' mean energy is 71 meV, and so the Huang–Rhys factor is 16. That makes the band 0.66 eV wide at half its height in the cold, and 0.70 eV at 300 K. The two states' parabolas cross 0.99 eV up, which is the classical barrier to capture without light. Any error in HSE06's gap passes into these energies. Stiff modes rule the phonons' mean energy, so the Huang–Rhys factor is a lower bound. This isn't the light of a transition within Fe's own d or f shells, which wasn't calculated. This hybrid's light, as it's calculated here, wasn't checked against measurement.", "Where Fe has a partly filled d or f shell, its levels are less sure, since its starting structures and spins come from semilocal functionals, and a hybrid too can misplace such a shell. That near the conduction-band bottom, and at so high a charge, (−1/−2) may not lie in the gap at all, given the error of the correction for the cell's size.", "These further numbers aren't settled. Another state at a charge of −3 isn't counted, since a carrier is held only weakly or loosely, and a distortion that wasn't calculated might trap it. If it is counted, then by HSE06's own states, at +3, +2, +1, 0, −1, −2 and −3, the uncounted state at a charge of −3 misses being stable by 0.45 eV.", "In the study in r²SCAN, the last hole at a charge of +2 is bound hardly more deeply, if at all, than one that traps itself in the perfect crystal, which gains 0.66 eV with its self-interaction avoided. So it may belong or pass to the host, and that charge may not be stable. In the study in r²SCAN, the last electron at a charge of −2 is bound hardly more deeply, if at all, than one that traps itself in the perfect crystal, which gains perhaps 0.25 eV with its self-interaction avoided. So it may belong or pass to the host, and that charge may not be stable. HSE06 often makes so wide a gap too narrow, by a few tenths of an eV or, in the widest, by over 2 eV, so levels may lie further from one edge or both than is given, and one just inside the true gap may be missed.", "The search can miss holes that are trapped on separate anions, and the hybrid was given a further start for them only where its notes say so, on one choice of atoms. So a state with several holes may lie lower than any here, by some tenths of an eV or more, which would move or add levels on the valence band's side."], "on DD-RSH-CAM": ["Our DFT code then relaxed the perfect cell and twelve of the defect's structures in DD-RSH-CAM, on the same lattice. The perfect cell's atoms moved by up to 0.02 Å, which gained 0.08 eV, and the defect's structures were given the same moves beforehand. The valence-band top and the gap of 8.08 eV are DD-RSH-CAM's by our DFT code for the crystal's own cell, whose atoms were relaxed likewise, but on a k-mesh and with its symmetry kept. That widened the gap by 0.01 eV. DD-RSH-CAM's share of exact exchange falls from 100% at short range to 29% at long range, which is the inverse of the crystal's electronic permittivity, and is half way between at 0.3 Å.", "At each structure's end our DFT code searched for a lower electronic state, with the net spin free. The atoms were held in that search, so it can miss a state that is lower only once they have moved. For the states that count it found none more than 0.03 eV lower.", "At a charge of +3 the defect was also relaxed from the structure and spin that it has in HSE06, which gave the state that counts, whose gain on relaxing is from there. At a charge of +2 the defect was also relaxed from the structure and spin that it has in HSE06, which gave the state that counts, whose gain on relaxing is from there. At a charge of +1 the defect was also relaxed from the structure and spin that it has in HSE06, which gave no clearly lower state that it holds tightly.", "With r²SCAN, VASP also relaxed the states that are stable or nearly so in a larger supercell, of 160 atoms whose images lie 12.0 Å apart, and corrected them likewise. That changed their energies by −0.04 eV at +1, −0.01 eV at 0, −0.01 eV at −1 and −0.02 eV at −2. DD-RSH-CAM wasn't run in that cell, and its energies at those charges are given the same changes. Any other charge takes the change of the nearest one that was repeated.", "As the Fermi level rises through the gap, the defect's charge goes from +3 to +2, then +1, then 0, then −1. (+3/+2) lies 0.66 eV above the valence-band top and 7.42 eV below the conduction-band bottom. (+2/+1) lies 1.70 eV above the valence-band top and 6.37 eV below the conduction-band bottom. (+1/0) lies 2.02 eV above the valence-band top and 6.06 eV below the conduction-band bottom. (0/−1) lies 4.52 eV above the valence-band top and 3.56 eV below the conduction-band bottom.", "Counting from the valence-band top, the study from r²SCAN's energies, in HSE06's gap of 6.3 eV, has (+1/0) at 0.96 eV; (0/−1) at 3.45 eV; (−1/−2) at 5.96 eV. That puts (+1/0) 5.29 eV, (0/−1) 2.80 eV and (−1/−2) 0.29 eV below HSE06's conduction-band bottom.", "At a charge of −1, with four unpaired electrons and 95% of the atoms' spin on one Fe, it has 6 O at 2.19 to 2.37 Å, where Y had 8 O at 2.30 to 2.46 Å (of which 2 O are now 2.73 to 2.80 Å away). At a charge of 0, with five unpaired electrons and 90% of the atoms' spin on one Fe, it has 6 O at 2.08 to 2.24 Å, where Y had 8 O at 2.30 to 2.46 Å (of which 2 O are now 3.02 Å away), and lies 0.5 Å off the site.", "The defect's own relaxation in DD-RSH-CAM gained 0.71 eV at +3, 0.07 eV at +2, 1.25 eV at +1, 0.04 eV at 0, 0.01 eV at −1, 0.06 eV at −2 and 0.23 eV at −3.", "At a charge of −1 the defect can capture a hole from the valence-band top, which frees 4.52 eV. The atoms then move, by 2.6 amu^½ Å in mass-weighted distance, and give 1.37 eV to phonons, so the emission peaks at 3.16 eV. Of that relaxation, 0.45 eV is the correction for the cell's size, mostly for the ions' polarisation beyond it. The motion and its forces are only those within the cell. By the forces that set off that motion, the phonons' mean energy is 63 meV, and so the Huang–Rhys factor is 22. That makes the band 0.69 eV wide at half its height in the cold, and 0.76 eV at 300 K. The two states' parabolas cross 1.8 eV up, which is the classical barrier to capture without light. Any error in DD-RSH-CAM's gap passes into these energies. Stiff modes rule the phonons' mean energy, so the Huang–Rhys factor is a lower bound. This isn't the light of a transition within Fe's own d or f shells, which wasn't calculated. This hybrid's light, as it's calculated here, wasn't checked against measurement.", "Where Fe has a partly filled d or f shell, its levels are less sure, since its starting structures and spins come from semilocal functionals, and a hybrid too can misplace such a shell.", "In the study in r²SCAN, the last hole at a charge of +3 and +2 is bound hardly more deeply, if at all, than one that traps itself in the perfect crystal, which gains 0.66 eV with its self-interaction avoided. So it may belong or pass to the host, and those charges may not be stable. In our tests on oxides of Zn, Cd or main-group metals, DD-RSH-CAM's gap was usually wider than the measured one, in nine of them by 0.7 eV on average. So this gap may be too wide, and levels may lie nearer one edge or both than is given.", "The search can miss holes that are trapped on separate anions, and the hybrid was given a further start for them only where its notes say so, on one choice of atoms. So a state with several holes may lie lower than any here, by some tenths of an eV or more, which would move or add levels on the valence band's side.", "No charge more positive than +3 was calculated, though it may reach one, so a level may be missing, and the formation energy too high."]}, "run_times": ["HSE06 single point, with a search for lower states, in our DFT code, 2 runs (80 atoms): 205 to 778 s each on 8 vCPUs (AMD EPYC).", "HSE06 relaxation, with a search for lower states, in our DFT code, 13 runs (80 atoms): 130 to 4,893 s each on 8 vCPUs (AMD EPYC, Intel Xeon).", "HSE06 band edges of the host in our DFT code (80 atoms): 66 s on 16 vCPUs (AMD EPYC).", "HSE06 relaxation of the host's own cell in our DFT code (80 atoms): 94 s on 8 vCPUs (AMD EPYC).", "HSE06 band edges of the host in our DFT code (80 atoms): 434 s on 8 vCPUs (Intel Xeon).", "DD-RSH-CAM single point, with a search for lower states, in our DFT code, 2 runs (80 atoms): 325 to 1,062 s each on 8 vCPUs (AMD EPYC, Intel Xeon).", "DD-RSH-CAM relaxation, with a search for lower states, in our DFT code, 13 runs (80 atoms): 237 to 11,606 s each on 8 vCPUs (AMD EPYC, Intel Xeon).", "DD-RSH-CAM band edges of the host in our DFT code (80 atoms): 80 s on 16 vCPUs (AMD EPYC).", "DD-RSH-CAM relaxation of the host's own cell in our DFT code (80 atoms): 570 s on 8 vCPUs (Intel Xeon).", "DD-RSH-CAM band edges of the host in our DFT code (80 atoms): 540 s on 8 vCPUs (Intel Xeon).", "HSE06 single point of a reference in our DFT code, 2 runs (1 to 2 atoms): 32 to 72 s each on 8 vCPUs (AMD EPYC).", "r²SCAN single point, with a search for lower states, in our DFT code, 5 runs (80 atoms): 51 to 367 s each on 8 vCPUs (AMD EPYC, Intel Xeon).", "r²SCAN single point of a reference in our DFT code, 2 runs (1 to 2 atoms): 8 to 11 s each on 8 vCPUs (AMD EPYC, Intel Xeon)."]}